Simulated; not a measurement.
{"formula": "Rb2KNaI4", "space_group": "P2/m", "property": "band gap", "method": {"name": "HSE06, without phonons or spin–orbit coupling, but for the values that name the coupling", "program": "dft"}, "notes": ["The change that spin–orbit coupling makes to the gap is from HSE06 made self-consistent with it."], "values": {"band_gap_eV": 4.77, "gap_type": "direct", "valence_top_at": "Γ", "conduction_bottom_at": "Γ", "least_direct_gap_eV": 4.77, "band_gap_with_spin_orbit_eV": 4.42, "least_direct_gap_with_spin_orbit_eV": 4.42}, "structure": {"cell": {"a": 8.557, "b": 4.93, "c": 8.643, "beta": 109.13}, "sites": [["Rb", "1a", 0, 0, 0], ["Rb", "1e", 0.5, 0.5, 0], ["K", "1f", 0, 0.5, 0.5], ["Na", "1g", 0.5, 0, 0.5], ["I", "2m", 0.2551, 0, 0.729], ["I", "2n", 0.2697, 0.5, 0.2772]], "relaxed_in": "r²SCAN+rVV10", "starting_structure": "a calculated one from the Alexandria database"}, "ground_state": {"method": "r²SCAN+rVV10", "program": "dft", "energy_above_hull_meV_per_atom": 17, "band_gap_eV": 4.32, "band_gap_with_spin_orbit_eV": 4.0, "magnetic_order": "none"}, "notes_on_the_results": {"on_the_method": {"known_error": "In our tests on ten ionic halides to which it gave 4 to 6 eV, HSE06 was 1.1 to 2.6 eV narrower than the measured band gap."}}, "run_times": {"this_property": ["HSE06 single point, 2 runs (8 atoms): 4 s (12 k-points) and 13 s (16 k-points) on 16 vCPUs.", "HSE06+SOC single point (8 atoms, 12 k-points): 42 s on 16 vCPUs (Intel Xeon).", "Together these used 16 vCPU-minutes."]}}